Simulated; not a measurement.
{"what": "One Ar atom of 50 eV hits a rearranged form of amorphous Si₃N₄ with NH₂ and NH, at 30° from the normal, as an ion from a plasma would", "aimed_at": "point 2 of an evenly scattered sequence, travelling at 36° from the x axis", "series": "Other records change one of the energy, the projectile, the angle, the aim and the surface.", "method": "Born–Oppenheimer dynamics on r²SCAN forces from plane-wave PAW DFT in VASP, at a cutoff of 400 eV, with the PAW files Si_GW, N_GW_new, H_GW and Ar_GW, the Γ point, Gaussian smearing of 0.08 eV and no dipole correction. Our script moved the atoms by velocity Verlet, with a varying time step. The slab was relaxed in r²SCAN, to forces of 0.04 eV/Å, and starts at rest, with no thermal or zero-point motion. The Ar arrives as a neutral atom with 50 eV far from the surface, and stands for an ion that has been neutralised on its way in. The atoms at the slab's back are on weak springs, with friction and a mass of at least 16 daltons, so that they take up the shock as a deep solid would. Atoms over 6.1 Å to the side of the first contact have a weaker friction, which takes up what would have spread sideways, unless the projectile has touched them or they're off their sites. Spin-polarised states are tried as atoms come loose. They're also tried every 70 steps while a bond is broken. Up to 32 more trials come every four steps while a recoil of B, C, N, O, S, Se, Mo or W that has been torn from its bonds has no moment, or has come back with a high spin (when a lower one is tried), and up to 20 of them every ten steps while a bond is broken and there's no spin. A torn recoil counts as loose. If a trial's state is lower, and the atom or group that gains the moment is loose, that gets the difference back as motion, having been pulled back by too high a state. Otherwise the difference is lost. Whatever comes clear of the slab is taken out of the cell, and its energy is corrected for the rest of its way by calculating it and the slab apart. The run ends 60 fs after the last atom had 1 eV or was on its way out, or at a limit of time or steps. It goes on for up to 510 fs after the hardest collision while a halogen, or a projectile heavier than He, is driven in and most of the energy is potential, since it may then rebound. If a bond has changed, an atom other than H is over 2 Å from its place, or the slab has gained or lost an atom, it's then relaxed with its back held, which is a sudden quench. Any fall to another spin state that VASP made by itself, between trials, counts in the total's error.", "surface": "The slab was cut from a glass that learned NEP potentials quenched from the melt, and that r²SCAN+rVV10 relaxed to zero stress. Its lower part is held, and the cut bonds there are capped with H. The learned PET-MAD-S 1.6 annealed both the glass and the slab's top, and r²SCAN+rVV10 then chose among several forms. This is one patch of 1.2 nm² of one glass, whose sites differ from each other and from other patches'. Its top has tetrahedra that share an edge, which may be unusually reactive. All that, and any count in its name, describes the surface as it was first made. A further search with nothing added, on learned potentials and then in DFT, found a rearranged form, which is the start here. Its energy against the first, in eV a cell, is -0.89 in r²SCAN+rVV10, -1.07 in RPBE and -0.80 in rev-vdW-DF2. Back bonds broken: 3 Si–N. New ones: 2 Si–N. It has 2 more NH and 1 fewer NH₂. Pairs of tetrahedra that share an edge, which may be unusually reactive: 6, against 5 at first. A real surface needn't have this form. For this impact it was repeated sideways, to 2 times the area. The cell is Si₆₂N₉₂H₅₆, over 233 Å², and 10.2 Å thick. Here only 54 atoms count as its back, and the rest are free.", "known_errors": "This is one trajectory, and no yield or mean. The first collision changes smoothly with the aim and the energy, but what leaves and what damage stays can change wholly with a shift of a few tenths of an Å, as a real surface's vibrations would bring. The surface is undamaged, where one under a plasma is soon disordered. The electrons stay in their ground state, so an ion's neutralisation energy and any heating of the electrons are left out. Along the part of its path that lies no more than 1 Å outside the slab, Lindhard and Scharff's formula puts the projectile's loss to them at 4.3 eV (9% of its energy), which is only a rough guide for so slow an atom, and ignores the slab's gap, which should lessen it. The usual cells' sizes and frictions were tested with the learned potential NEP89 and a ZBL repulsion, on 780 impacts of Ar at 25 to 75 eV on 13 surfaces, against cells of about 800 to 1,500 atoms, which for the amorphous ones were wider but no deeper. The projectile's fate was the same in 97%, and the energy that it kept differed by a mean 0.4% of the impact's. Where either cell lost an atom off its top, both lost as many in about 70%. The counts of broken bonds differed by 28% of their mean. This sort of impact hasn't been checked against measurements.", "depths": "Depths count down from the host's top, which is the highest atom of its own elements in the slab at rest, outside any loose molecule, and are negative above that. Bonds are judged by distance.", "first_atoms_near_the_line_of_flight_in_r²SCAN": [{"atom": "H", "depth_Å": 3.08, "off_the_line_by_Å": 1.38, "bonded_to": "1 N", "its_shortest_bond_Å": 1.01, "Bader_charge_e": 0.52}, {"atom": "H", "depth_Å": 2.41, "off_the_line_by_Å": 1.91, "bonded_to": "1 N", "its_shortest_bond_Å": 1.03, "Bader_charge_e": 0.55}, {"atom": "N", "depth_Å": 5.55, "off_the_line_by_Å": 0.64, "bonded_to": "3 Si", "its_shortest_bond_Å": 1.75, "Bader_charge_e": -2.29}, {"atom": "Si", "depth_Å": 5.21, "off_the_line_by_Å": 1.67, "bonded_to": "4 N", "its_shortest_bond_Å": 1.74, "Bader_charge_e": 3.04}], "outcome_in_r²SCAN": "The Ar hasn't left by the end, when it's 5.2 Å beneath the host's top, with 0.1 eV of kinetic energy. Knocked out through the back: N. The impact reaches the slab's back, so the slab wasn't relaxed.", "the_trajectory_in_r²SCAN": {"fs": 549, "steps": 397, "the_projectile's_greatest_depth_Å": 5.77, "its_closest_approaches_Å": {"H": 1.5, "N": 1.56, "Si": 1.89}, "falls_to_a_lower_electronic_state": ["0.19 eV at 57 fs, of which 0.19 went back into motion"], "what_came_clear": [{"what": "N", "through": "the back", "clear_after_fs": 111, "from_depths_Å": [5.6], "degrees_from_the_normal": 16, "cost_of_the_rest_of_its_way_when_taken_out_eV": 0.01}], "greatest_kinetic_energy_of_one_of_the_slab's_atoms_eV": {"Si": {"in_the_trajectory": 5.51, "from_a_head-on_collision_of_two_free_atoms": 48.48}, "N": {"in_the_trajectory": 15.15, "from_a_head-on_collision_of_two_free_atoms": 38.44}, "H": {"in_the_trajectory": 0.2, "from_a_head-on_collision_of_two_free_atoms": 4.8, "note": "This leaves out the H atoms at the slab's back, which were given a mass of 16 daltons."}}, "where_the_energy_is_at_the_end_eV": {"lost_in_changes_of_electronic_state": 0.0}, "some_steps": {"columns": ["fs", "the projectile's depth, Å", "its kinetic energy, eV", "its nearest atom, Å", "the slab's kinetic energy, eV", "the potential energy, eV"], "rows": [[0.8, -0.6, 50.03, "H 3.71", 0.0, -0.03], [5.0, -0.04, 50.04, "H 3.17", 0.0, -0.04], [9.2, 0.52, 50.01, "H 2.60", 0.0], [13.4, 1.09, 49.79, "H 2.09", 0.0, 0.19], [17.6, 1.65, 49.01, "H 1.70", 0.03, 0.93], [21.8, 2.2, 47.68, "H 1.51", 0.2, 2.08], [26.1, 2.74, 46.66, "H 1.59", 0.58, 2.71], [30.4, 3.28, 44.82, "H 2.02", 0.8, 4.31], [39.5, 4.29, 25.61, "N 1.56", 6.8, 17.55], [56.8, 5.16, 6.14, "N 1.76", 17.8, 25.9], [202.4, 5.38, 2.35, "Si 2.32", 6.37, 25.09], [320.9, 5.11, 0.69, "Si 2.58", 4.5, 22.06], [520.4, 5.25, 0.15, "H 2.36", 3.23, 18.44]]}}, "the_hardest_collision": {"about": "The step with the greatest force on the projectile, before anything had left. Its potential energy counts from the slab at rest and the projectile far away, and is a single point in each method on r²SCAN's structures.", "fs": 39.5, "depth_Å": 4.29, "nearest_atom": "N", "distance_Å": 1.56, "r²SCAN_force_eV_per_Å": 28.6, "the_projectile's_kinetic_energy_eV": 25.61, "potential_energy_eV": {"r²SCAN": 17.56, "r²SCAN+rVV10": 17.32, "PBEsol": 16.51, "RPBE": 18.24, "HSE06": 17.62}, "the_methods'_spread": "1.73 eV, which is 3% of the impact's energy", "potential_energy_in_tests_eV": {"r²SCAN with a cutoff of 600 eV": 17.5}}, "tests": [{"test": "The whole impact again in PBEsol, on the slab relaxed in that at the same lattice", "outcome": "The Ar hasn't left by the end, when it's 5.8 Å beneath the host's top, with 0.2 eV of kinetic energy. Knocked out through the back: N. The impact reaches the slab's back, so the slab wasn't relaxed.", "the_projectile's_greatest_depth_Å": 5.87, "the_fastest_recoil_eV": 15.26}, {"test": "The whole impact again in RPBE, on the slab relaxed in that at the same lattice", "outcome": "The Ar hasn't left by the end, when it's 5.0 Å beneath the host's top, with 0.1 eV of kinetic energy. Knocked out through the back: N. The impact reaches the slab's back, so the slab wasn't relaxed.", "the_projectile's_greatest_depth_Å": 5.98, "the_fastest_recoil_eV": 14.6}], "starting_structure": {"about": "36 atoms at and beneath the first contact, relaxed in r²SCAN. All places are in Cartesian Å, with x and y from the aim, and z from the host's top. The line of flight crosses x = y = 0 at z = 2.73.", "cell": [[-10.136, 10.854, 0.0], [-11.321, -10.854, 0.0], [0.0, 0.0, 24.2]], "r²SCAN_gap_on_these_k-points_eV": 4.22, "atoms": ["H -2.69 -1.21 0.19", "H -3.34 0.26 -0.24", "N -3.26 -0.72 -0.50", "H -1.96 2.40 -0.88", "H 5.39 1.13 -1.13", "H -3.27 3.30 -1.33", "H 4.13 0.09 -1.36", "N -2.82 2.39 -1.43", "N 4.73 0.78 -1.81", "N -1.77 -2.48 -2.03", "H 2.77 -1.58 -2.11", "Si -2.78 -1.04 -2.12", "H 4.38 2.68 -2.41", "N 3.35 -2.32 -2.50", "H 1.47 -3.74 -2.60", "N 0.50 -4.01 -2.77", "N -1.84 0.29 -2.81", "N 4.61 3.51 -2.98", "Si -2.61 1.82 -3.06", "H 1.21 1.50 -3.08", "N 0.49 -1.22 -3.13", "Si -0.44 -2.62 -3.14", "Si 5.46 0.28 -3.30", "Si -0.44 0.03 -3.79", "H 1.26 -1.38 -3.80", "N 0.63 1.31 -3.88", "N -1.67 2.89 -4.13", "Si 3.72 -2.02 -4.17", "N 1.05 3.86 -4.20", "N 4.09 -0.29 -4.32", "Si -0.06 2.66 -4.63", "N 2.39 -2.54 -5.14", "Si 2.46 3.82 -5.21", "N -1.01 -0.15 -5.43", "N 3.31 2.33 -5.55", "Si 3.55 0.61 -5.74"]}, "run_times": ["r²SCAN relaxation in VASP (210 atoms): 3,428 s on 32 vCPUs (Intel Xeon).", "single points of a free atom or molecule in VASP, in several spin states (r²SCAN), 3 runs (1 atoms): 32 to 36 s each on 16 vCPUs (AMD EPYC, Intel Xeon).", "a leg of a r²SCAN trajectory in VASP, 12 runs (211 atoms): 1,441 to 7,573 s each on 32 vCPUs (AMD EPYC, Intel Xeon).", "single points in VASP (r²SCAN, r²SCAN+rVV10, PBEsol, RPBE), 2 runs (210 to 211 atoms): 425 to 958 s each on 32 vCPUs (AMD EPYC, Intel Xeon).", "single points of a free atom or molecule in VASP, in several spin states (r²SCAN, r²SCAN+rVV10, PBEsol, RPBE) (1 atoms): 54 s on 16 vCPUs (AMD EPYC).", "r²SCAN single point in VASP, with Bader's charges by critic2 (210 atoms): 296 s on 32 vCPUs (AMD EPYC).", "PBEsol relaxation in VASP (210 atoms): 1,469 s on 32 vCPUs (AMD EPYC).", "single points of a free atom or molecule in VASP, in several spin states (PBEsol), 2 runs (1 atoms): 13 to 15 s each on 16 vCPUs (AMD EPYC).", "a leg of a PBEsol trajectory in VASP, 5 runs (211 atoms): 5,277 to 7,333 s each on 32 vCPUs (AMD EPYC, Intel Xeon).", "RPBE relaxation in VASP (210 atoms): 2,313 s on 32 vCPUs (Intel Xeon).", "single points of a free atom or molecule in VASP, in several spin states (RPBE), 2 runs (1 atoms): 13 to 24 s each on 16 vCPUs (AMD EPYC).", "a leg of a RPBE trajectory in VASP, 8 runs (211 atoms): 5,502 to 8,220 s each on 32 vCPUs (AMD EPYC, Intel Xeon).", "single points in VASP (r²SCAN, HSE06), 2 runs (210 to 211 atoms): 1,549 to 2,200 s each on 32 vCPUs (AMD EPYC, Intel Xeon).", "single points of a free atom or molecule in VASP, in several spin states (r²SCAN, HSE06) (1 atoms): 52 s on 16 vCPUs (AMD EPYC).", "single point in VASP (r²SCAN), 2 runs (210 to 211 atoms): 468 to 477 s each on 32 vCPUs (Intel Xeon)."]}